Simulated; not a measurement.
{"formula": "BaHo2CuO5", "space_group": "Pnma", "property": "relaxed structure and ground state", "method": {"name": "HSEsol", "program": "our DFT code", "in_general": "The crystal is relaxed with density functional theory in our DFT code, a plane-wave PAW code, using HSEsol, a hybrid of PBEsol with a quarter of exact exchange at short range, with spin. DFT starts from a learned potential's guess (PET-MAD or PET-OMat) where that lies near the starting structure, and from the starting structure too where the guess goes far. A few collinear magnetic orders are tried wherever a moment survives, and the relaxation keeps the starting symmetry unless such an order lowers it. All this is at 0 K, for perfectly ordered crystals, without zero-point energy, spin–orbit coupling, a Hubbard U or long-range dispersion forces. Here r²SCAN relaxes each crystal first and searches its magnetic orders. HSEsol then relaxes it again on a coarser k-mesh, and its energy is corrected to the usual mesh by the change that r²SCAN shows between the two. In HSE06, where we tested it, that leaves an error of about 2 meV per atom in an insulator, and up to 20 in a metal. Where both functionals give a crystal no moments and a gap of over 0.15 eV, and r²SCAN shows that the coarser mesh displaces its structure, that is corrected in the same way.", "caveats": ["Holding 4f in the core can leave false steps in formation energy against La and Lu, which keep it in the valence. We haven't measured them in HSEsol. A frozen 4f shell overstates the lanthanides' contraction. In our r²SCAN tests against measured cells, insulators' volumes were typically 2% too large with Pr or Nd and 1 to 2% too small with Dy to Tm, against 0.5% too large with Y, La or Lu.", "HSEsol keeps HSE06's screening length, which HSE06's authors chose partly by its agreement with 13 solids' measured band gaps, and this crystal may have been among them.", "Our PAW files hold the 4f electrons of Ho in the core, as those of a trivalent ion, so its 4f moments and levels are left out unless a method treats that shell by name."]}, "notes": ["Ho is calculated as trivalent, with its 4f electrons held in the core, so their moment and levels are left out. Its PAW file is pslibrary's, regenerated by Quantum ESPRESSO 7.5's atomic code with an added f projector that was set by agreement with VASP.", "Holding 4f in the core can leave false steps in formation energy against La and Lu, which keep it in the valence. We haven't measured them in HSEsol. A frozen 4f shell overstates the lanthanides' contraction. In our r²SCAN tests against measured cells, insulators' volumes were typically 2% too large with Pr or Nd and 1 to 2% too small with Dy to Tm, against 0.5% too large with Y, La or Lu."], "structure": {"cell": {"a": 11.98, "b": 5.575, "c": 7.033}, "sites": [["Ba", "4c", 0.0955, 0.25, 0.0694], ["Ho", "4c", 0.2116, 0.25, 0.6162], ["Ho", "4c", 0.4259, 0.25, 0.8971], ["Cu", "4c", 0.3399, 0.25, 0.2864], ["O", "4c", 0.3996, 0.25, 0.5815], ["O", "8d", 0.0675, 0.5067, 0.6646], ["O", "8d", 0.2275, 0.0041, 0.3564]], "relaxed_in": "HSEsol", "starting_structure": "a measured one from the Crystallography Open Database", "before_relaxation": {"space_group": "Pnma", "cell": {"a": 12.182, "b": 5.663, "c": 7.134}, "sites": [["Ba", "4c", 0.0952, 0.25, 0.0696], ["Ho", "4c", 0.2116, 0.25, 0.6162], ["Ho", "4c", 0.426, 0.25, 0.8957], ["Cu", "4c", 0.3405, 0.25, 0.287], ["O", "4c", 0.3996, 0.25, 0.5806], ["O", "8d", 0.0672, 0.5073, 0.666], ["O", "8d", 0.2278, 0.004, 0.3562]]}}, "values": {"volume_Å3_per_atom": 13.05, "density_g_per_cm3": 8.63, "formation_energy_eV_per_atom": -2.959, "band_gap_eV": 3.69, "least_direct_gap_eV": 3.69, "magnetic_order_without_4f_moments": "antiferromagnetic", "net_spin_moment_without_4f_moments_μB_per_formula_unit": 0.0, "largest_atomic_spin_moment_without_4f_moments_μB": 0.7}, "measured": ["Measured at an unlisted temperature: a = 12.182 Å, b = 5.663 Å and c = 7.134 Å (Salinas-Sanchez et al., Journal of Solid State Chemistry, 1992; COD 1006052). The relaxed volume is 4.6% smaller. In the measured cell, the relaxed fractional coordinates put every atom within 0.02 Å of its measured place."], "notes_on_the_results": {"notes": ["Relaxed BaHo₂CuO₅: space group Pnma, 36 atoms in the primitive cell, 13.05 Å³ per atom, 8.63 g/cm³", "Neighbours: Ba has 11 O at 2.58 to 3.20 Å. Ho1 has 7 O (3 at 2.27, 2 at 2.29 and 2 at 2.32 Å). Ho2 has 7 O at 2.24 to 2.34 Å and 1 Cu at 2.92 Å. Cu has 5 O (2 at 1.95, 2 at 1.98 and 1 at 2.20 Å) and 2 Ho at 2.78 and 2.92 Å [CuO₅ square pyramid]. O1 has 1 Cu at 2.20 Å, 2 Ho at 2.24 and 2.27 Å and 3 Ba (1 at 2.58 and 2 at 2.79 Å). O2 and O3 have 1 Cu at 1.95 to 1.98 Å, 3 Ho at 2.26 to 2.34 Å and 2 Ba at 2.91 to 3.20 Å. The shortest Ba–Cu distance is 3.23 Å, Ho–Ho 3.24 Å, Ba–Ho 3.48 Å and Ba–Ba 3.74 Å.", "Formation energy: −2.959 eV per atom, from bcc Ba (space group Im-3m), hcp Ho (space group P6_3/mmc, with weak ferromagnetic 5d moments in HSEsol), fcc Cu (space group Fm-3m) and O₂ molecules.", "Magnetism: antiferromagnetic, with no net moment. Spins are opposed in half of the Cu–Cu pairs at 4.98 Å and in all at 5.58 Å. The spins form alternating (011) layers, 4.4 Å apart. The moments within atomic spheres, whose radii are about 0.4 of each atom's shortest bond and so grow with it, are Cu ±0.70, O2 ±0.07, O3 ±0.08 μB. Ho's 4f moment is left out, since its 4f electrons are held in the core. r²SCAN searched the magnetic orders from 14 collinear starts, and its best with opposed spins was then relaxed in HSEsol, as were parallel spins. In HSEsol it lies 8.8 meV per Cu below them. The hybrid's coarser k-mesh shifts r²SCAN's own difference between the two by 9 meV per Cu, and may shift the hybrid's by much of that. So that difference isn't given as the energy between orders. In r²SCAN itself, the best order with opposed spins lies 10.5 meV per Cu below parallel spins.", "r²SCAN had relaxed the crystal to 13.46 Å³ per atom.", "Band gap (HSEsol): 3.69 eV, direct. That is in the zone of the magnetic cell, which is twice as large as the crystal's primitive cell and folds its bands. On this structure r²SCAN's gap is 1.62 eV, and direct."]}, "run_times": {"this_calculation": ["The learned potential PET-OMat, first guess at the structure, which DFT may not use (36 atoms): 11 s on 4 vCPUs (AMD EPYC).", "Our DFT code, r²SCAN single point, 25 runs (spin-polarised): from 10 s (36 atoms, 24 k-points) to 65 s (72 atoms, 48 k-points) on 16 vCPUs, summing to 12 min.", "Our DFT code, r²SCAN single point, 2 runs (36 atoms): 13 s (6 k-points, spin-polarised) and 15 s (24 k-points, light settings) on 4 vCPUs.", "Our DFT code, r²SCAN relaxation (36 atoms, 40 k-points, spin-polarised, 5 steps): 33 s on 16 vCPUs (AMD EPYC).", "Our DFT code, HSEsol single point, 2 runs (72 atoms, 3 k-points, spin-polarised): 4.8 to 5.2 min each on 32 vCPUs (AMD EPYC).", "Our DFT code, HSEsol single point, 2 runs (36 atoms, 6 k-points, spin-polarised): 2.8 to 3.4 min each on 16 vCPUs.", "Our DFT code, PBEsol+U single point, 2 runs (72 atoms, 4 k-points, spin-polarised): 54 s to 1.9 min each on 16 vCPUs (Intel Xeon).", "Our DFT code, PBEsol+U single point, 2 runs (36 atoms, 6 k-points, spin-polarised): 24 to 31 s each on 4 vCPUs (Intel Xeon).", "Our DFT code, PBEsol+U search for the lowest filling of the orbitals, 2 runs (spin-polarised, light settings): 20 s (36 atoms, 6 k-points) and 56 s (72 atoms, 4 k-points) on 4 vCPUs (Intel Xeon).", "Our DFT code, HSEsol relaxation (72 atoms, 3 k-points, spin-polarised, 7 steps): 39 min on 32 vCPUs (AMD EPYC).", "Our DFT code, HSEsol relaxation (36 atoms, 6 k-points, spin-polarised, 7 steps): 15 min on 16 vCPUs (Intel Xeon).", "Our DFT code, r²SCAN single point with band energies, 3 runs (72 atoms, 48 k-points, spin-polarised): from 99 s (bands at 24 k-points) to 3.0 min (bands at 21 k-points) on 16 vCPUs (AMD EPYC), summing to 6.9 min.", "Our DFT code, HSEsol single point with band energies (72 atoms, 4 k-points, bands at 3 k-points, spin-polarised): 22 min on 32 vCPUs (Intel Xeon).", "Together these used 49 vCPU-hours."]}}